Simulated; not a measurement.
{"formula": "NiTi3S6", "space_group": "P-31c", "property": "vacancy", "of": {"defect": "Ni vacancy", "charge": 0}, "method": {"name": "r²SCAN supercell, relaxed in a fixed cell", "program": "dft", "known_error": "In 25 pure metals the vacancy's energy was 0.3 eV from the measured one on average and up to 1.1 eV off; no alloy or metallic compound was checked, and of magnetic compounds only two oxides, whose O vacancies were 0.3 and 0.9 eV too high."}, "notes": ["It is in a ferrimagnetic supercell of 60 atoms that repeats every 10.2 Å.", "In the compound the chemical potential of Ni is at most its element's, and wherever it is lower, the vacancy costs less by as much.", "The remaining notes are on the crystal's structure and ground state.", "Without a U, r²SCAN can turn an insulating sulfide or selenide with moments into a metal, as r²SCAN did GaV₄S₈ in our tests, though most such metals had no gap in HSE06 either.", "r²SCAN can give a metal moments that are too large, or that the real one lacks, and can choose the wrong order."], "structure": {"cell": {"a": 5.899, "c": 11.382}, "sites": [["Ni", "2c", "1/3", "2/3", 0.25], ["Ti", "2b", 0, 0, 0], ["Ti", "4f", "1/3", "2/3", 0.5069], ["S", "12i", 0.0063, 0.337, 0.1262]], "relaxed_in": "r²SCAN", "starting_structure": "a calculated one from the Materials Project"}, "values": {"formation_energy_with_its_atom_put_in_its_element_eV": 0.47, "the_same_with_no_atom_moved_eV": 0.58, "element_as": "ferromagnetic fcc Ni (space group Fm-3m)", "change_of_net_moment_muB": -0.2}, "ground_state": {"method": "r²SCAN", "program": "dft", "energy_above_hull_meV_per_atom": 0, "magnetic_order": "ferrimagnetic"}, "notes_on_the_results": {"notes": ["Relaxing moves the nearest atoms: 6 S by 0.03 Å outwards.", "A learned potential (PET-OMat) gave DFT its first guess, and found no other low minimum by pushing the atoms around this vacancy."]}, "run_times": {"this_property": ["The learned potential PET-OMat, relaxations of a supercell with a vacancy (59 atoms, 1 defect position): 34 s on 16 vCPUs (AMD EPYC).", "r²SCAN relaxation in a fixed cell, 2 runs (18 k-points, spin-polarised, 4 steps): 47 s (59 atoms) and 59 s (60 atoms) on 16 vCPUs (AMD EPYC).", "r²SCAN single point, 4 runs (spin-polarised): from 20 s (20 atoms, 54 k-points) to 2.4 min (59 atoms, 144 k-points) on 16 vCPUs (AMD EPYC), summing to 5.7 min.", "Together these used 2.1 vCPU-hours.", "Its runs, timed or not, include those on the perfect crystal, but not any shared ones behind its element's energy."]}}